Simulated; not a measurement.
{"formula": "Ca4NiGa3", "space_group": "Pmm2", "property": "relaxed structure and formation energy", "method": {"name": "r²SCAN", "program": "dft", "known_error": "On alloys and other crystals with few anions or none in our tests, it missed measured formation enthalpies by 0.05 eV per atom and volumes by 1.5% on average. Its competing phases and elements may have used any of our builds. Put on one zero, their energies agreed within 0.13 meV per atom in nine of ten, but about one magnetic run in fifty ended in another state."}, "notes": ["A learned potential took the relaxation's first steps, and DFT finished it. No distortion of lower symmetry was looked for, except any that an order of spins or orbitals brings, so the crystal may be unstable against one.", "The hull is built from a list of measured and predicted phases of these elements, in the same method. Most of those were relaxed by a learned potential and then loosely by DFT, which in a few left the potential's cell as it was.", "In our tests the cohesive energies of 22 transition metals missed by 0.4 eV per atom on average, and a compound carries its elements' errors in proportion.", "The states at the Fermi level are averaged over about 0.1 eV.", "A label such as Ca1 counts that element's sites, in the structure's order.", "The formation energy is relative to fcc Ca, ferromagnetic fcc Ni and α-Ga.", "Our list of phases has no other structure of this formula, so none was compared."], "values": {"formation_energy_eV_per_atom": -0.419, "energy_above_hull_meV_per_atom": 49, "cohesive_energy_eV_per_atom": 3.11, "band_gap_eV": 0.0, "states_at_fermi_level_per_eV_per_atom": 0.57, "unenhanced_sommerfeld_coefficient_mJ_per_K2_per_mol_of_atoms": 1.33, "density_g_per_cm3": 3.53, "volume_Å3_per_atom": 25.15, "magnetic_order": "none", "dimensions_of_bonding": 3, "is_polar": true, "nearest_neighbours_Å": {"Ni–Ga": 2.38, "Ga–Ga": 2.62, "Ca–Ni": 2.91, "Ca–Ga": 3.02}, "neighbours": {"Ca1": "6 Ga (4 at 3.13 and 2 at 3.21 Å), 1 Ni at 3.43 Å and 6 Ca (4 at 3.80 and 2 at 3.90 Å)", "Ca2": "7 Ga (4 at 3.13, 2 at 3.19 and 1 at 3.39 Å) and 6 Ca (4 at 3.87 and 2 at 3.90 Å)", "Ca3": "2 Ni at 2.91 Å, 5 Ga (4 at 3.15 and 1 at 3.30 Å) and 6 Ca (2 at 3.77 and 4 at 3.87 Å)", "Ca4": "3 Ga (2 at 3.02 and 1 at 3.21 Å), 4 Ni at 3.20 Å and 6 Ca (2 at 3.77 and 4 at 3.80 Å)", "Ni": "2 Ga at 2.38 Å (127° apart) and 7 Ca (2 at 2.91, 4 at 3.20 and 1 at 3.43 Å)", "Ga1": "2 Ni at 2.38 Å (127° apart) and 7 Ca (2 at 3.02, 4 at 3.15 and 1 at 3.39 Å)", "Ga2 and Ga3": "2 Ga at 2.62 Å (109° apart) and 7 Ca at 3.13 to 3.30 Å"}, "lowest_mixture_of_other_formulas": [{"formula": "Ca8Ga7", "space_group": "P2_13", "share_of_atoms": 0.352, "formation_energy_eV_per_atom": -0.519, "structure_is_by_analogy": true}, {"formula": "Ca3Ni4Ga4", "space_group": "I-43m", "share_of_atoms": 0.344, "formation_energy_eV_per_atom": -0.508, "structure_is_from": "the Materials Project"}, {"formula": "Ca28Ga11", "space_group": "Imm2", "share_of_atoms": 0.305, "formation_energy_eV_per_atom": -0.362, "structure_is_from": "the Materials Project"}], "energy_above_that_mixture_meV_per_atom": 49}, "structure": {"cell": {"a": 4.229, "b": 4.269, "c": 11.14}, "sites": [["Ca", "1a", 0, 0, 0], ["Ca", "1b", 0, 0.5, 0.2933], ["Ca", "1c", 0.5, 0, 0.5121], ["Ca", "1d", 0.5, 0.5, 0.7913], ["Ni", "1a", 0, 0, 0.6921], ["Ga", "1b", 0, 0.5, 0.5974], ["Ga", "1c", 0.5, 0, 0.2162], ["Ga", "1d", 0.5, 0.5, 0.0793]], "relaxed_in": "r²SCAN", "before_relaxation": {"source": "a calculated one from the Alexandria database", "space_group": "Pmm2", "cell": {"a": 4.197, "b": 4.33, "c": 11.215}, "sites": [["Ca", "1a", 0, 0, 0], ["Ca", "1b", 0, 0.5, 0.2972], ["Ca", "1c", 0.5, 0, 0.5142], ["Ca", "1d", 0.5, 0.5, 0.7937], ["Ni", "1a", 0, 0, 0.6974], ["Ga", "1b", 0, 0.5, 0.5973], ["Ga", "1c", 0.5, 0, 0.2188], ["Ga", "1d", 0.5, 0.5, 0.0811]]}}, "notes_on_the_results": {"notes": ["The relaxed crystal is itself among the listed phases, one from Alexandria.", "No moments survive from a start with parallel spins."]}, "run_times": {"relaxation_and_ground_state": ["The learned potential PET-OMat, first guess at the structure, which DFT may not use (8 atoms): 6 s on 4 vCPUs (AMD EPYC).", "r²SCAN single point, 4 runs (8 atoms): from 12 s (168 k-points, light settings) to 33 s (432 k-points) on 4 vCPUs (AMD EPYC), summing to 97 s.", "r²SCAN relaxation (8 atoms, 196 k-points, 7 steps): 16 s on 16 vCPUs (AMD EPYC).", "r²SCAN single point with band energies (8 atoms, 240 k-points, bands at 207 k-points): 14 s on 16 vCPUs (AMD EPYC).", "Together these used 15 vCPU-minutes."]}}